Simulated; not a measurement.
{"formula": "RbTl2NbO4", "space_group": "Pmn2_1", "property": "one free layer's structure and bands, and the energy to peel it off the crystal", "method": {"name": "r²SCAN+rVV10, with HSE06 for the gap that is marked so", "program": "dft", "known_error": "In our tests its exfoliation energies lay within the wide scatter of measurements for three crystals and 35% under the one measurement for a fourth, the gaps of 11 monolayers were on average a fifth narrower than tunnelling spectra give on a substrate (which itself narrows them), and the ionisation energies of three dichalcogenides were within 0.15 eV of the usual values on a substrate, so that with the narrow gaps their affinities came out 0.4 to 0.6 eV too large, while wide-gap BN's ionisation energy was 1.5 eV too small. Those tests were all without HSE06."}, "notes": ["X lies along the layer's a, and Y along its b.", "The layer's other figures leave out spin–orbit coupling.", "The layer was relaxed with about 14 Å of vacuum between its images, keeping its symmetry, and wasn't tested for distortions or unstable vibrations. Its cell is converged to about 0.3% by its stress, with any steps made between relaxations in fixed cells.", "The space group and the ground state are the bulk crystal's, as are the sizes of the errors in the later notes, though their warnings about the method hold for the layer too.", "The remaining notes are on the crystal's structure and ground state.", "The gap in r²SCAN+rVV10 is typically 20 to 30% too narrow, by our tests."], "caution": "Some of these results are doubtful; see the notes after them.", "values": {"exfoliation_energy_meV_per_Å2": 14.4, "exfoliation_energy_meV_per_atom": 43, "exfoliation_energy_from_a_better_stacking_meV_per_Å2": 15.6, "layer_band_gap_eV": 3.64, "layer_gap_is_direct": true, "layer_valence_top_at": "a point 0.8 of the way from Γ to X", "layer_conduction_bottom_at": "a point 0.8 of the way from Γ to X", "layer_band_gap_hse06_eV": 4.15, "layer_band_gap_with_spin_orbit_eV": 3.49, "layer_ionisation_energy_eV": 5.28, "layer_electron_affinity_eV": 1.64, "layer_magnetic_order": "none", "layer_thickness_between_outermost_nuclei_Å": 5.06, "layer_strain_when_freed_percent": {"least": -2.2, "greatest": 1.6}, "layer_spacing_in_the_crystal_Å": 7.3, "shortest_contact_between_layers_Å": 3.73}, "structure": {"free_layer": {"layer_group_in_its_standard_setting": "pm2_1n", "cell": {"a": 5.814, "b": 8.171, "gamma": 90.0}, "columns": ["element", "x", "y", "height_Å"], "atoms": [["Rb", 0.0112, 0.0, -1.385], ["Rb", 0.5112, 0.5, 1.385], ["Tl", 0.5131, 0.2662, -2.532], ["Tl", 0.5131, 0.7338, -2.532], ["Tl", 0.0131, 0.2338, 2.532], ["Tl", 0.0131, 0.7662, 2.532], ["Nb", 0.0077, 0.5, -0.783], ["Nb", 0.5078, 0.0, 0.783], ["O", 0.1582, 0.3177, -1.412], ["O", 0.1582, 0.6823, -1.412], ["O", 0.6966, 0.5, -1.276], ["O", 0.523, 0.0, -1.079], ["O", 0.023, 0.5, 1.079], ["O", 0.1966, 0.0, 1.276], ["O", 0.6582, 0.1823, 1.412], ["O", 0.6582, 0.8177, 1.412]], "relaxed_in": "r²SCAN+rVV10"}, "bulk_crystal": {"cell": {"a": 8.046, "b": 7.297, "c": 5.946}, "sites": [["Rb", "2a", 0, 0.1729, 0], ["Tl", "4b", 0.2324, 0.6531, 0.0019], ["Nb", "2a", 0, 0.91, 0.4897], ["O", "2a", 0, 0.1674, 0.4933], ["O", "2a", 0, 0.8207, 0.7833], ["O", "4b", 0.1835, 0.8381, 0.3282]], "relaxed_in": "r²SCAN+rVV10", "starting_structure": "a calculated one from the Alexandria database"}}, "ground_state": {"method": "r²SCAN+rVV10", "program": "dft", "energy_above_hull_meV_per_atom": 60, "magnetic_order": "none"}, "notes_on_the_results": {"notes": ["By an estimate from runs of rigid layers, the crystal would gain 1.2 meV/Å² by sliding its layers to another stacking.", "Where the edges lie is less sure than the gap, since other valleys may come close.", "In HSE06, by the DFT code, at the same positions and without spin–orbit coupling, the layer's gap is 4.15 eV, direct or nearly so. The crystal's gap in HSE06 is 2.77 eV.", "In the DFT code's r²SCAN+rVV10, the layer's gap is 3.49 eV with spin–orbit coupling and 3.64 eV without.", "The shortest contact between the crystal's layers is Tl–Tl, which may be partly a chemical bond, unlike those in the van der Waals crystals of our tests.", "The remaining notes are on the crystal's structure and ground state.", "The crystal's relaxation moved far from the starting structure."]}, "run_times": {"this_property": ["r²SCAN+rVV10 single point, 20 runs (16 atoms): from 19 s (12 k-points, cell with vacuum) to 45 s (48 k-points) on 4 vCPUs (Intel Xeon), summing to 9.5 min.", "r²SCAN+rVV10 single point, 23 runs (16 atoms, 48 k-points): 5 to 22 s each on 16 vCPUs, summing to 4.7 min.", "r²SCAN+rVV10 relaxation in a fixed cell, 5 runs (16 atoms, 12 k-points, cell with vacuum): from 8 s (5 steps) to 29 s (6 steps) on 16 vCPUs, summing to 86 s.", "r²SCAN+rVV10 single point with band energies, 6 runs (16 atoms, 12 k-points, cell with vacuum): from 7 s (bands at 18 k-points) to 27 s (bands at 22 k-points) on 16 vCPUs, summing to 1.8 min.", "HSE06 single point with band energies (16 atoms, 8 k-points, bands at 3 k-points, cell with vacuum): 26 s on 32 vCPUs (Intel Xeon).", "HSE06 single point with band energies (16 atoms, 36 k-points, bands at 3 k-points): 15 s on 16 vCPUs (AMD EPYC).", "r²SCAN+rVV10+SOC single point with band energies, 2 runs (16 atoms, 8 k-points, cell with vacuum): 17 s (bands at 13 k-points) and 51 s (with a search for the band edges over many further k-points) on 16 vCPUs.", "Together these used 3.3 vCPU-hours."]}}